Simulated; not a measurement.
{"formula": "CuGa2AsS2", "space_group": "I-4m2", "property": "elastic stiffness", "method": {"name": "r²SCAN, from the stresses under strains of about 1% with the atoms relaxed, at 0 K", "program": "dft", "known_error": "In our tests of r²SCAN on semiconductors and insulators without moments, the bulk modulus was typically 6% from the measured one (167 crystals), and the shear modulus 4%, mostly too high (57)."}, "notes": ["The constants are the independent ones, in Voigt's notation, with x along a and y in the plane of a and b.", "The first three moduli are a polycrystal's, as Hill's means of Reuss's and Voigt's bounds, and they give the sound speeds and the Debye temperature. The hydrostatic bulk modulus is a single crystal's, in the limit of zero pressure. The minimum conductivity is Cahill's estimate of what vibrations alone would carry in the same solid fully disordered, at high temperature, and isn't the crystal's.", "An elastically stable crystal can still have unstable vibrations.", "The remaining notes are on the crystal's structure and ground state.", "r²SCAN puts Cu's and Ag's filled d levels too high, so such a compound's gap is typically 0.6 to 1.1 eV too narrow, and can close."], "values": {"bulk_modulus_GPa": 79.6, "shear_modulus_GPa": 40.8, "young_modulus_GPa": 105, "poisson_ratio": 0.28, "elastically_stable": true, "elastic_constants_GPa": {"C11": 148, "C12": 31.1, "C13": 61.2, "C33": 113, "C44": 52.7, "C66": 26.2}, "density_g_per_cm3": 4.74, "hydrostatic_bulk_modulus_GPa": 79.6, "bulk_modulus_bounds_GPa": [79.6, 79.6], "shear_modulus_bounds_GPa": [38.3, 43.4], "universal_anisotropy_index": 0.67, "bulk_over_shear_modulus": 1.95, "young_moduli_along_x_y_z_GPa": [115, 115, 71.3], "linear_compressibilities_along_x_y_z_per_TPa": [4.05, 4.05, 4.45], "longitudinal_sound_speed_km_per_s": 5.32, "transverse_sound_speed_km_per_s": 2.94, "mean_sound_speed_km_per_s": 3.27, "debye_temperature_K": 359, "minimum_lattice_thermal_conductivity_W_per_m_K": 0.85}, "structure": {"cell": {"a": 3.841, "c": 16.24}, "sites": [["Cu", "2a", 0, 0, 0], ["Ga", "4e", 0, 0, 0.3393], ["As", "2c", 0, 0.5, 0.25], ["S", "4f", 0, 0.5, 0.5782]], "relaxed_in": "r²SCAN", "starting_structure": "a calculated one, made by putting other elements into a structure from the Materials Project or the Crystallography Open Database and relaxing it with the learned potential PET-OMat"}, "ground_state": {"method": "r²SCAN", "program": "dft", "energy_above_hull_meV_per_atom": 39, "magnetic_order": "none"}, "run_times": {"this_property": ["r²SCAN relaxation in a fixed cell for the elastic constants, 4 runs (6 atoms, 18×18×18 k-mesh): from 2.4 min (3 steps) to 5.6 min (5 steps) on 16 vCPUs (AMD EPYC), summing to 16 min."]}}